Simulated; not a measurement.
{"formula": "CuGa2Al", "space_group": "P2_1/m", "property": "orbital make-up of the electronic states", "method": {"name": "r²SCAN, with Löwdin's projections of the states", "program": "our DFT code", "known_error": "In our tests on 61 crystals, our DFT code and VASP agreed within 0.05 eV on a centre and 1 point on a share nine times in ten, but another choice of orbitals often changes a share by 10 to 60% of itself, and typically moves a centre by 0.1 eV, or by 0.3 for an early metal's d and 0.7 for a metal's p."}, "notes": ["Our DFT code projects the states on free atoms' orbitals, made orthogonal by Löwdin's method, and our own script averages over energy, so counts and shares are approximate.", "A shell's centre is the mean energy of the middle 80% of its filled states, over all its element's atoms, and its marks are the means around their 10% and 90% points. Its count includes its share of the bonds, so a formally empty shell has one too.", "Energies are from the Fermi level, and states are counted down to −12 eV, or −17 for Ga 4s, Ga 4p and Al 3p. A shell may have gaps between its marks, so its centre is a mean and needn't be a level. Weight in a distant band can pull a mark far out, and the centre too.", "Densities of states are of both spins, and are converged to about 5%, except beside narrow peaks and in dips. Those at the Fermi level are averaged over about 0.1 eV, so beside a steep edge they take in its tail.", "The rest of the states lies in shells that aren't named, such as most elements' outer s, or in no orbital, as between the atoms. Most metals' empty p shells aren't projected on, so their neighbours' counts and shares take in part of that weight."], "values": {"filled_shells": {"Cu 3d": {"electrons_per_atom": 9.7, "centre_eV": -4.15, "lower_mark_eV": -5.1, "upper_mark_eV": -3.2}, "Ga 4s": {"electrons_per_atom": 1.1, "centre_eV": -6.63, "lower_mark_eV": -10.6, "upper_mark_eV": -1.6}, "Ga 4p": {"electrons_per_atom": 2.3, "centre_eV": -4.3, "lower_mark_eV": -9.0, "upper_mark_eV": -0.9}, "Al 3p": {"electrons_per_atom": 1.9, "centre_eV": -4.39, "lower_mark_eV": -9.7, "upper_mark_eV": -0.8}}, "states_at_the_fermi_level_per_eV_per_atom": 0.27, "mean_states_per_eV_per_atom_in_ranges_from_the_fermi_level": {"−1.5 to 0 eV": 0.31, "−0.3 to 0 eV": 0.26, "0 to 0.3 eV": 0.29, "0 to 1.5 eV": 0.3}, "shares_at_the_fermi_level_percent": {"Ga 4p": 41, "Al 3p": 19, "Ga 4s": 14, "Cu 3d": 8, "the rest": 18}, "states_at_the_fermi_level_per_eV_per_atom_of_its_element": {"Cu 3d": 0.087, "Ga 4s": 0.075, "Ga 4p": 0.22, "Al 3p": 0.2}}, "structure": {"cell": {"a": 3.837, "b": 7.77, "c": 4.608, "beta": 114.31}, "sites": [["Cu", "2e", 0.2029, 0.25, 0.4072], ["Ga", "4f", 0.3551, 0.5385, 0.7122], ["Al", "2e", 0.9078, 0.25, 0.8214]], "relaxed_in": "r²SCAN", "starting_structure": "a calculated one from the Alexandria database"}, "ground_state": {"method": "r²SCAN", "program": "our DFT code", "energy_above_hull_meV_per_atom": 127, "magnetic_order": "none"}, "notes_on_the_results": {"notes": ["Within 1.5 eV of the Fermi level the density of states, per eV and atom and averaged over about 0.1 eV, is highest (0.36) at −1.30 eV. Within 1.5 eV of the Fermi level it is lowest (0.26) at −0.10 eV.", "The remaining notes are on the crystal's structure and ground state.", "The crystal's structure is within 0.1 Å of space group Cmcm."]}, "run_times": {"this_property": ["Our DFT code, r²SCAN single point with density of states (8 atoms, 450 k-points, 2,736-point k-mesh for the density of states): 49 s on 16 vCPUs (Intel Xeon)."]}}